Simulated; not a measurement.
{"formula": "ClF", "space_group": "P2_1/c", "property": "relaxed structure and formation energy", "method": {"name": "r²SCAN+rVV10", "program": "dft", "known_error": "On crystals of molecules or chains in our tests, it missed measured formation enthalpies by 0.07 eV per atom and volumes by 3% on average; but in 131 F-rich crystals, r²SCAN+rVV10, mostly without a U, made every volume smaller than the measured one, by 6% on average. Its competing phases and elements may have used any of our builds. Put on one zero, their energies agreed within 0.13 meV per atom in nine of ten, but about one magnetic run in fifty ended in another state."}, "notes": ["A learned potential took the relaxation's first steps, and DFT finished it. No distortion of lower symmetry was looked for, except any that an order of spins or orbitals brings, so the crystal may be unstable against one.", "The hull is built from a list of measured and predicted phases of these elements, in the same method. Most of those were relaxed by a learned potential and then loosely by DFT, which in a few left the potential's cell as it was.", "The cohesive energy is relative to free atoms, and not to free molecules.", "The formation energy is relative to Cl₂ molecules and F₂ molecules.", "In a crystal of molecules, the gap in r²SCAN+rVV10 was typically 35 to 45% narrower than by G₀W₀ in our tests."], "structure": {"cell": {"a": 6.153, "b": 3.767, "c": 6.318, "beta": 104.59}, "sites": [["Cl", "4e", 0.1637, 0.007, 0.2923], ["F", "4e", 0.382, 0.2174, 0.8503]], "relaxed_in": "r²SCAN+rVV10", "before_relaxation": {"source": "a calculated one from the Materials Project", "space_group": "P2_1/c", "cell": {"a": 6.246, "b": 3.793, "c": 6.492, "beta": 104.69}, "sites": [["Cl", "4e", 0.1625, 0.0101, 0.2927], ["F", "4e", 0.3791, 0.22, 0.8508]]}}, "values": {"formation_energy_eV_per_atom": -0.494, "energy_above_hull_meV_per_atom": 65, "cohesive_energy_eV_per_atom": 1.59, "band_gap_eV": 2.39, "gap_is_direct": true, "least_direct_gap_eV": 2.39, "density_g_per_cm3": 2.55, "volume_Å3_per_atom": 17.72, "magnetic_order": "none", "dimensions_of_bonding": 0, "is_polar": false, "nearest_neighbours_Å": {"Cl–F": 1.66}, "neighbours": {"Cl": "1 F at 1.66 Å", "F": "1 Cl at 1.66 Å"}, "lowest_mixture_of_other_formulas": [{"formula": "ClF3", "space_group": "Pnma", "share_of_atoms": 0.667, "formation_energy_eV_per_atom": -0.734, "structure_is_from": "the Materials Project"}, {"formula": "Cl2", "space_group": "Cmce", "share_of_atoms": 0.333, "formation_energy_eV_per_atom": -0.207, "structure_is_from": "the Materials Project"}], "energy_above_that_mixture_meV_per_atom": 65}, "notes_on_the_results": {"notes": ["The strongest bonds, judged by their lengths, form separate ClF groups, and the shortest contact between those is F–F at 2.64 Å.", "Another structure of this formula, one from Alexandria in space group P2_12_12_1, lies 7 meV per atom below the crystal. That structure has a formation energy of −0.501 eV per atom and 18.7 Å³ per atom, and is listed with 16 atoms in its primitive cell. On its own mesh of k-points, that structure's gap is 3.0 eV in r²SCAN+rVV10.", "No moments survive from a start with parallel spins.", "The band gap is direct, at the zone-boundary point k = (0.5, 0, 0). Here k is in the reciprocal axes of the conventional cell."]}, "run_times": {"relaxation_and_ground_state": ["r²SCAN+rVV10 single point (8 atoms, 60 k-points, spin-polarised): 13 s on 4 vCPUs (AMD EPYC).", "r²SCAN+rVV10 relaxation (8 atoms, 60 k-points, 9 steps): 18 s on 4 vCPUs (AMD EPYC).", "r²SCAN+rVV10 relaxation (8 atoms, 250 k-points, 2 steps): 8 s on 16 vCPUs (AMD EPYC).", "r²SCAN+rVV10 single point with band energies (8 atoms, 60 k-points, bands at 138 k-points): 4 s on 16 vCPUs (AMD EPYC).", "r²SCAN+rVV10 single point with band energies, 2 runs (8 atoms, 60 k-points): 8 s (bands at 31 k-points) and 19 s (bands at 20 k-points) on 4 vCPUs.", "Together these used 7.1 vCPU-minutes."]}}